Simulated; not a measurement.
{"formula": "Na2BeS2", "space_group": "Ibam", "property": "orbital make-up of the electronic states", "method": {"name": "r²SCAN, with Löwdin's projections of the states", "program": "our DFT code", "known_error": "In our tests on 61 crystals, our DFT code and VASP agreed within 0.05 eV on a centre and 1 point on a share nine times in ten, but another choice of orbitals often changes a share by 10 to 60% of itself, and typically moves a centre by 0.1 eV, or by 0.3 for an early metal's d and 0.7 for a metal's p."}, "notes": ["Our DFT code projects the states on free atoms' orbitals, made orthogonal by Löwdin's method, and our own script averages over energy, so counts and shares are approximate.", "A shell's centre is the mean energy of the middle 80% of its filled states, over all its element's atoms, and its marks are the means around their 10% and 90% points. Its count includes its share of the bonds, so a formally empty shell has one too.", "Energies are from the valence-band top, and states are counted down to −17 eV. A shell may have gaps between its marks, so its centre is a mean and needn't be a level. Weight in a distant band can pull a mark far out, and the centre too.", "The shares of the highest filled and the lowest empty state are means over any states that are degenerate with them. Those within 0.3 eV can differ, since a flatter band nearby can outweigh that state.", "The remaining notes are on the crystal's structure and ground state.", "The gap in r²SCAN is typically 20 to 30% too narrow, by our tests."], "caution": "Some of these results are doubtful; see the notes after them.", "values": {"filled_shells": {"S 3p": {"electrons_per_atom": 5.0, "centre_eV": -1.67, "lower_mark_eV": -3.7, "upper_mark_eV": -0.3}}, "shares_within_0.3_eV_of_the_valence_band_top_percent": {"S 3p": 97, "the rest": 3}, "shares_within_0.3_eV_of_the_conduction_band_bottom_percent": {"S 3p": 2, "the rest": 98}, "shares_of_the_highest_filled_state_percent": {"S 3p": 98, "the rest": 2}, "shares_of_the_lowest_empty_state_percent": {"the rest": 100}}, "structure": {"cell": {"a": 5.966, "b": 11.165, "c": 5.499}, "sites": [["Na", "8j", 0.1674, 0.3555, 0], ["Be", "4a", 0, 0, 0.25], ["S", "8j", 0.1927, 0.1047, 0]], "relaxed_in": "r²SCAN", "starting_structure": "a calculated one, made by putting other elements into a structure from the Materials Project or the Crystallography Open Database and relaxing it with the learned potential PET-OMat"}, "ground_state": {"method": "r²SCAN", "program": "our DFT code", "energy_above_hull_meV_per_atom": 0, "magnetic_order": "none"}, "notes_on_the_results": {"notes": ["The rest of the states lies in shells that aren't named, such as most elements' outer s, or in no orbital, as between the atoms. At the conduction-band bottom it is so large that the named shells are a poor description. Most metals' empty p shells aren't projected on, so their neighbours' counts and shares take in part of that weight."]}, "run_times": {"this_property": ["Our DFT code, r²SCAN single point with density of states (10 atoms, 5×5×5 k-mesh, 11×11×11 k-mesh for the density of states): 8 s on 16 vCPUs (AMD EPYC)."]}}